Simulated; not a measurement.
{"formula": "Zr2V2C3", "space_group": "C2/m", "property": "surface energy and work function", "of": {"face": "(1 0 0)", "terminations": ["C, with Zr at 1.15 Å beneath it as cut", "Zr, with V at 0.41 Å beneath it as cut"]}, "method": {"name": "r²SCAN on a slab", "program": "dft", "known_error": "In our r²SCAN tests, work functions were 0.2 eV too low on average and up to 0.7 (37 faces of 16 crystals), and five elements' mean surface energies within 21% of measurement; compounds' are untested."}, "notes": ["The surface stress is rough: in our test on one face of a metal, it went from 0.8 to 1.9 N/m with the mesh and the thickness.", "The cut breaks 23.7 Zr–V (3.15 Å), 11.9 Zr–C (2.33 Å), 11.9 Zr–Zr (3.41 to 3.63 Å) and 5.9 V–C (2.01 Å) bonds per nm², for the two new faces together.", "The slab's two sides differ, so its energy and stress are their means, and any pair of numbers is in the order of the terminations.", "The slab is bare and stoichiometric. A learned potential (PET-OMat) chose its cut and starting positions, from which r²SCAN relaxed it, with its middle held. A reconstruction may have been missed, and no other thickness was tried."], "values": {"mean_surface_energy_J_per_m2": 3.2, "work_function_eV": [5.28, 4.35], "mean_tensile_surface_stress_averaged_over_directions_N_per_m": -0.9, "outer_atoms_move_out_from_slab_middle_A": [{"C": -0.24}, {"Zr": -0.1}]}, "structure": {"cell": {"a": 10.905, "b": 3.175, "c": 5.309, "beta": 108.89}, "sites": [["Zr", "4i", 0.3882, 0, 0.162], ["V", "4i", 0.1519, 0, 0.3388], ["C", "2a", 0, 0, 0], ["C", "4i", 0.2476, 0, 0.7356]], "relaxed_in": "r²SCAN", "starting_structure": "a calculated one, made by putting other elements into a structure from the Materials Project or the Crystallography Open Database and relaxing it with the learned potential PET-OMat", "slab": {"atoms": 21, "thickness_A": 15.5, "surface_cell": {"a": 3.18, "b": 5.31, "gamma": 90.0}}}, "ground_state": {"method": "r²SCAN", "program": "dft", "energy_above_hull_meV_per_atom": 4, "magnetic_order": "none"}, "notes_on_the_results": {"notes": ["Another cut of this face gives 3.07 J/m²."]}, "run_times": {"this_property": ["The learned potential PET-OMat, first guess at the structure, which DFT may not use (7 atoms): 13 s on 4 vCPUs (AMD EPYC).", "The learned potential PET-OMat, screening and relaxations of candidate slabs, 3 runs (at most 112 atoms): from 32 s (1 face) to 3.5 min (15 faces) on 16 vCPUs, summing to 4.8 min.", "r²SCAN relaxation in a fixed cell, 4 runs (cell with vacuum): from 27 s (21 atoms, 84 k-points, 5 steps) to 47 s (42 atoms, 42 k-points, 5 steps) on 16 vCPUs (AMD EPYC), summing to 2.5 min.", "r²SCAN single point, 3 runs: from 42 s (7 atoms, 2,340 k-points) to 4.8 min (35 atoms, 81 k-points, cell with vacuum) on 4 vCPUs, summing to 6.3 min.", "r²SCAN single point, 5 runs: from 28 s (21 atoms, 198 k-points, cell with vacuum) to 71 s (42 atoms, 99 k-points, cell with vacuum) on 16 vCPUs (AMD EPYC), summing to 3.3 min.", "Together these used 3.3 vCPU-hours.", "These runs were for 4 cuts of its faces together."]}}